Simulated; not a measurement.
{"formula": "V3SBr6Cl", "space_group": "Cm", "property": "refractive index and optical absorption", "method": {"name": "r²SCAN+U+rVV10 by independent particles, moved to HSE06's gap, without excitons, local fields, phonons or spin–orbit coupling", "program": "dft", "known_error": "We have no test on magnets, and in our tests on 54 other crystals with direct gaps over 1.2 eV, it missed the refractive index measured below the gap by 3% on average."}, "notes": ["HSE06 can hold up moments and open a false gap in a compound that is really a metal, as many with one d electron or a mixed valence are.", "The onsets share the error of HSE06's gap. In our tests on 44 magnetic insulators of 3d metals, HSE06 missed the measured gap, mostly an edge of absorption, by 0.7 eV on average, and was usually too wide.", "The remaining notes are on the crystal's structure and ground state.", "In our tests on five chlorides and bromides, the gap in r²SCAN with a U was up to 1.5 eV too narrow.", "r²SCAN+U+rVV10 can choose the wrong magnetic order, or give one to a crystal that really has none.", "With a U, an order of the d orbitals can distort a crystal far more than it really does."], "caution": "Some of these results are doubtful; see the notes after them.", "values": {"refractive_index_at_long_wavelengths": 2.25, "electronic_permittivity": 5.06, "refractive_index_at_589_nm": 2.57, "refractive_index_at_589_nm_by_polarisation": {"at 37° from c": 2.27, "at 37° from a": 2.58, "along b": 2.83}, "birefringence_at_long_wavelengths": 0.253, "birefringence_at_589_nm": 0.562, "abbe_number": null, "onset_of_direct_absorption_at_1_per_μm_eV": 2.17, "onset_above_band_gap_eV": 0.07, "onset_of_direct_absorption_at_10_per_μm_eV": 2.66, "direct_absorption_at_589_nm_per_μm": 0, "efficiency_of_an_ideal_solar_cell_0.5_μm_thick_by_direct_absorption_percent": 18.8}, "structure": {"cell": {"a": 12.725, "b": 7.177, "c": 6.002, "beta": 90.33}, "sites": [["V", "2a", 0, 0, 0], ["V", "4b", 0.2456, 0.2382, 0.9963], ["S", "2a", 0.1634, 0, 0.7924], ["Br", "2a", 0.328, 0, 0.2564], ["Br", "2a", 0.6659, 0, 0.763], ["Br", "4b", 0.0816, 0.2459, 0.2467], ["Br", "4b", 0.4136, 0.2519, 0.7642], ["Cl", "2a", 0.8296, 0, 0.2197]], "relaxed_in": "r²SCAN+U+rVV10 (U = 1 eV on V)", "starting_structure": "a calculated one, made by putting other elements into a structure from the Materials Project or the Crystallography Open Database and relaxing it with the learned potential PET-OMat"}, "ground_state": {"method": "r²SCAN+U+rVV10", "program": "dft", "energy_above_hull_meV_per_atom": 32, "magnetic_order": "ferromagnetic", "kind_of_order_is_decided_in_this_method": false}, "notes_on_the_results": {"notes": ["Every transition is moved up by 1.12 eV, which makes the least direct gap 2.12 eV, as in HSE06. The band gap in HSE06 is 2.10 eV, and without phonons nothing is absorbed between the two.", "The transition across r²SCAN+U+rVV10's least direct gap, at Γ, is weak: its Kane energy 2|p|²/m is 0.01 eV, as a mean over polarisations. The first transition at that point whose mean Kane energy is 1 eV or more lies 2.78 eV higher.", "Some polarisation reaches 1 per μm at 2.16 eV, and at 2.25 eV all of them do, a spread of 0.09 eV. The first polarisation lies along b and the last at 44° from a, 90° apart.", "Up to 9 eV, the mean ε₂, smoothed by 0.1 eV, has peaks of 2.2 at 3.0 eV and 6.0 at 5.8 eV.", "The mean index rises by 0.0297 from 656 to 486 nm, for an Abbe number of 53.0, which doesn't count, since the crystal absorbs at or near those wavelengths.", "Sunlight (AM1.5G) offers 12.4 mA/cm² above the band gap of 2.10 eV, of which a film 500 nm thick on a mirror, with no reflection at its front, absorbs 11.3. With only the radiative loss of a perfect absorber with that gap, a film's efficiency would be 18.8%. That is as uncertain as the absorption near the edge.", "The shift exceeds the gap that it corrects, so the strength of the absorption near the edge is uncertain. Where that absorption is strong, the index is uncertain too, even at long wavelengths. In a magnet one shift for all transitions is crude, and those within an ion's own shell, which colour many such crystals, are missing. Local fields would lower the index and the absorption most for light polarised perpendicular to its layers. In our tests on four layered semiconductors, that index less the one within the layers was 0.2 to 0.6 too high, so a large birefringence may be half the real one, and a small one many times too small or of the wrong sign.", "The remaining notes are on the crystal's structure and ground state.", "The crystal's relaxation began in space group P3m1 with 11 atoms in the primitive cell, and didn't keep that symmetry."]}, "run_times": {"this_property": ["HSE06 single point with band energies (11 atoms, 30 k-points, bands at 7 k-points, spin-polarised): 1.7 min on 16 vCPUs (Intel Xeon).", "r²SCAN+U+rVV10 single point with independent-particle optics (11 atoms, 144 k-points, 36-point k-mesh for the optics, 116 bands, k·p interpolation between the k-points, spin-polarised): 80 s on 16 vCPUs (Intel Xeon).", "r²SCAN+U+rVV10 single point with independent-particle optics (11 atoms, 144 k-points, 1 k-point for the optics, 32 empty bands, spin-polarised): 54 s on 16 vCPUs (AMD EPYC).", "Together these used 63 vCPU-minutes."]}}